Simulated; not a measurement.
{"formula": "CaB4S7", "space_group": "Pmn2_1", "property": "spin–orbit splittings at the band edges", "method": {"name": "r²SCAN with spin–orbit coupling", "program": "dft", "known_error": "In our tests on 11 semiconductors with no atom heavier than tellurium, r²SCAN's split-off energies were typically 5% under the measured ones (in Carrier and Wei, arXiv:cond-mat/0403409), while its gaps are usually too narrow, and its spin splittings have had only one test against measurement (Sakano et al., arXiv:1205.3005)."}, "notes": ["The bands, and so the gap, were made self-consistent with spin–orbit coupling, with no atom moved.", "Coordinates of k are in the reciprocal axes of the conventional cell.", "The remaining notes are on the crystal's structure and ground state.", "The gap in r²SCAN is typically 20 to 30% too narrow, by our tests."], "values": {"r²SCAN_gap_without_the_coupling_eV": 3.09, "r²SCAN_gap_with_the_coupling_eV": 3.08, "valence_top_at": "zone-boundary point k = (0.5, 0, 0.5)", "conduction_bottom_at": "Γ", "valence_spin_splitting_meV": 0, "valence_spin_splitting_coefficient_α_eV_Å": "under 0.05", "conduction_spin_splitting_meV": 0, "conduction_spin_splitting_coefficient_α_eV_Å": "under 0.05"}, "structure": {"cell": {"a": 13.165, "b": 5.469, "c": 5.27}, "sites": [["Ca", "2a", 0, 0.1569, 0], ["B", "4b", 0.1228, 0.6694, 0.3721], ["B", "4b", 0.2475, 0.1744, 0.389], ["S", "2a", 0, 0.8238, 0.4878], ["S", "4b", 0.1232, 0.3328, 0.4668], ["S", "4b", 0.1255, 0.7124, 1.0106], ["S", "4b", 0.2402, 0.8385, 0.5111]], "relaxed_in": "r²SCAN", "starting_structure": "a calculated one from the Alexandria database"}, "ground_state": {"method": "r²SCAN", "program": "dft", "energy_above_hull_meV_per_atom": 43, "magnetic_order": "none"}, "notes_on_the_results": {"notes": ["Without the coupling, neither edge is a threefold level that lies clear of the other bands, so no split-off energy is given.", "Spins at the valence edge: the band's two branches lie within 1 meV of each other. Near the zone-boundary point k = (0.5, 0, 0.5) they have no splitting that is linear in k, or one with a coefficient under 0.05 eV Å. The fit gives about 0.011, which is too small to be resolved here.", "Spins at the conduction edge: the band's two branches lie within 1 meV of each other. Near Γ they have no splitting that is linear in k, or one with a coefficient under 0.05 eV Å."]}, "run_times": {"this_property": ["r²SCAN+SOC single point with band energies (24 atoms, 36 k-points, with a search for the band edges over many further k-points): 1.9 min on 16 vCPUs (AMD EPYC)."]}}